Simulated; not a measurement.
{"property": "core-level binding energies and their shifts (XPS)", "surface": "Ir(111), with a quarter layer of O in fcc hollows (2×2)", "species": "tBuNH2 (tert-butylamine), adsorbed whole. Its N is bonded to 1 Ir of the surface. It donates 2 hydrogen bonds.", "structure_from": "r²SCAN+rVV10 in our DFT code relaxed it, after a search with a learned potential. It's the lowest structure found in which the adsorbate stays whole, and its reactions, which may lead lower, weren't searched for. In that functional it lies at -1.90 eV from the clean slab and the free adsorbate.", "series": ["Core levels after adsorption of ammonia and the primary amines, RNH2, on Ir(111), with a quarter layer of O in fcc hollows (2×2), changing the group R"], "slab": "The slab was cut from the bulk crystal, with 4 atomic layers. The lowest 2 are held at the bulk's places. Here its cell has 64 Ir, 4 O, 4 C, N and 11 H in all, on 1.02 nm², which makes 0.98 of the added species per nm².", "definition": "A binding energy is the energy that takes one electron out of that atom's core shell, with the other electrons relaxed and the nuclei held, as in the main line of an X-ray photoelectron spectrum (XPS). It counts from the Fermi level. For a shift from a gas, the clean face's work function is added. A shift is this line less the other, so that a positive one is a higher binding energy. Its initial-state part is the change in the depth of the shell's Kohn–Sham level without a hole, and its final-state part is the rest, which is negative where the hole is better screened. Satellites, multiplets and vibrations are left out.", "method": "Plane-wave PAW DFT in VASP 6.6.1, in r²SCAN, RPBE and PBEsol, all on that one structure, with a cutoff of 450 eV, real-space projectors, Gaussian smearing of 0.15 eV, a shifted 3×3 mesh, and the Coulomb kernel cut off across the vacuum. The PAW files are Ir, O, C, N_GW and H. Each energy is the difference of two self-consistent total energies, with and without the hole (ΔSCF). The hole is spherical and has no spin, and the rest of the core is frozen. The runs have no spin. The electron goes to the Fermi level. Our own classical correction, for a charge and its mirror image with the calculated dipole, takes out the repulsion of the hole's periodic images. Charges are Bader's, from critic2, and count the hole's own. They're only a rough guide to a shift, since a hole makes its atom's basin swell, and the border between two atoms of one element moves easily. So a species' gain of Bader electrons overstates what the hole draws from the slab, most of all where its atom is bonded to the surface. A bond here is a distance within about 0.4 Å of the sum of two covalent radii.", "scale": "The calculation gives only differences, so each functional is made to match one measured line of each element, which no shift depends on: N 1s at 405.52 eV in NH3 gas (as given by Jana and Herbert, 2023); C 1s at 290.84 eV in CH4 gas (as given by Wang and Chong, 2025); Ir 4f7/2 at 60.8 eV from the Fermi level in iridium (as given by the X-Ray Data Booklet).", "known_errors": "Our lab check was on faces of metals, clean and with atoms or small molecules. r²SCAN missed 19 measured shifts of the substrate's own top atoms by 0.07 eV on average, or 20% of their mean size (RPBE by 0.06 eV and PBEsol by 0.06 eV), and by 0.1 at most, and had the right sign in 15 of the 15 of 0.2 eV or more. It missed 34 binding energies by 0.20 eV on average, or 0.05% (RPBE by 0.26 eV and PBEsol by 0.27 eV), and by 0.7 at most. In a change of those from one species or surface to another it missed by 0.29 eV, or 23% of the changes' mean size. That met our own marks. It had no case like this one, with such a species on this sort of substrate, so these values' errors may be larger. On the molecules by which we chose the PAW files, r²SCAN's shifts differed on average from those of all-electron PySCF, whose whole core relaxes, by 0.04 eV for N (1%; 8 molecules; 0.02 eV in the final-state part alone) and 0.05 eV for C (1%; 10 molecules; 0.03 eV in the final-state part alone). No all-electron calculation has tested the frozen core of Ir. In tests on Al, Cu or Ru, a line moved by 0.02 eV on average and 0.07 at most with the holes twice as far apart, at the same coverage (6 holes, in PBEsol); by 0.01 eV on average and 0.02 at most with a finer k-mesh (6 holes, in PBEsol); by 0.04 eV on average and 0.14 at most with a cutoff of 600 eV and exact projectors (6 holes, in r²SCAN). At the top of a tall species the holes' distance moved one by 0.11 eV. No thicker slab of a metal was tested. No shift of a surface species from a free molecule was checked against measurements, and such a one also has the error of the face's vacuum level. The lines are for this coverage, and include the field of the species in the other cells. In three PBEsol tests outside metals, a quarter of the coverage moved a line by 0.14 to 0.37 eV, or 14 to 27% of the species' change to the vacuum level. A line also depends on its structure: bonds 0.02 Å shorter moved one molecule's Hf 4f by 0.22 eV.", "substrate": {"about": "Its own lines are of a hole in a supercell of 64 atoms of the bulk crystal, at the slab's calculated lattice. The scales' crystals have lattices of their own, so even a pure metal's line can differ a little from the one that sets its scale.", "binding_energy_eV": {"Ir 4f7/2": {"r²SCAN": 60.81, "RPBE": 60.81, "PBEsol": 60.81}}, "clean_face's_work_function_eV": {"r²SCAN": 5.71, "RPBE": 5.47, "PBEsol": 5.73}, "work_function_with_the_species_in_r²SCAN_eV": 4.5}, "lines": [{"line": "N 1s", "atom": "N1", "which_is": "N in tBuNH2, bonded to 2 H and C, and to Ir of the surface", "atoms_like_it_with_itself": 1, "bond_lengths_ang": {"H": [1.02, 1.02], "C": [1.51], "surface Ir": [2.18]}, "hydrogen_bonds": ["donated to O, 2.22 Å from the H", "donated to O, 2.22 Å from the H"], "height_over_the_clean_face's_outermost_heavy_atom_ang": 1.0, "binding_energy_eV": {"r²SCAN": 399.25, "RPBE": 399.34, "PBEsol": 399.33}, "shifts": [{"from": "free tBuNH2's N bonded to 2 H and C", "eV": {"r²SCAN": 0.43, "RPBE": 0.32, "PBEsol": 0.48}, "initial-state_part_in_r²SCAN_eV": 3.45, "final-state_part_in_r²SCAN_eV": -3.02}], "in_r²SCAN": {"bader_charge_without_and_with_the_hole_e": [-1.12, -1.24], "species'_gain_of_bader_electrons_with_the_hole": 0.42, "correction_for_the_hole's_images_already_included_eV": -0.06}}, {"line": "C 1s", "atom": "C2", "which_is": "C in tBuNH2, bonded to N and 3 C", "atoms_like_it_with_itself": 1, "bond_lengths_ang": {"N": [1.51], "C": [1.52, 1.52, 1.53]}, "height_over_the_clean_face's_outermost_heavy_atom_ang": 2.3, "binding_energy_eV": {"r²SCAN": 285.81, "RPBE": 285.9, "PBEsol": 285.91}, "shifts": [{"from": "free tBuNH2's C bonded to N and 3 C", "eV": {"r²SCAN": 0.05, "RPBE": -0.06, "PBEsol": 0.03}, "initial-state_part_in_r²SCAN_eV": 1.91, "final-state_part_in_r²SCAN_eV": -1.86}], "in_r²SCAN": {"bader_charge_without_and_with_the_hole_e": [0.34, -0.72], "species'_gain_of_bader_electrons_with_the_hole": 0.34, "correction_for_the_hole's_images_already_included_eV": -0.19}}, {"line": "C 1s", "atom": "C3", "which_is": "C in tBuNH2, bonded to 3 H and C", "atoms_like_it_with_itself": 2, "bond_lengths_ang": {"H": [1.09, 1.09, 1.09], "C": [1.52]}, "height_over_the_clean_face's_outermost_heavy_atom_ang": 2.3, "binding_energy_eV": {"r²SCAN": 284.28, "RPBE": 284.41, "PBEsol": 284.29}, "shifts": [{"from": "free tBuNH2's C bonded to 3 H and C", "eV": {"r²SCAN": -0.33, "RPBE": -0.42, "PBEsol": -0.35}, "initial-state_part_in_r²SCAN_eV": 1.37, "final-state_part_in_r²SCAN_eV": -1.7}], "in_r²SCAN": {"bader_charge_without_and_with_the_hole_e": [-0.04, -1.12], "species'_gain_of_bader_electrons_with_the_hole": 0.26, "correction_for_the_hole's_images_already_included_eV": -0.21}}, {"line": "C 1s", "atom": "C4", "which_is": "C in tBuNH2, bonded to 3 H and C", "atoms_like_it_with_itself": 1, "bond_lengths_ang": {"H": [1.09, 1.09, 1.09], "C": [1.53]}, "height_over_the_clean_face's_outermost_heavy_atom_ang": 3.4, "doubt": "With a hole in every cell the work function is under 2 eV, so the species probably draws too many electrons. In one such test, putting the holes twice as far apart cut those by 30%, and the line by 0.11 eV.", "binding_energy_eV": {"r²SCAN": 284.93, "RPBE": 285.19, "PBEsol": 285.03}, "shifts": [{"from": "free tBuNH2's C bonded to 3 H and C (the one at 290.40 eV in r²SCAN, 1.53 Å from its heavy neighbour)", "eV": {"r²SCAN": 0.24, "RPBE": 0.28, "PBEsol": 0.32}, "initial-state_part_in_r²SCAN_eV": 1.66, "final-state_part_in_r²SCAN_eV": -1.42}], "in_r²SCAN": {"bader_charge_without_and_with_the_hole_e": [-0.01, -1.12], "species'_gain_of_bader_electrons_with_the_hole": 0.3, "correction_for_the_hole's_images_already_included_eV": -0.42}}, {"line": "Ir 4f7/2", "atom": "Ir5", "which_is": "surface Ir bonded to 9 Ir, and to N of the species", "atoms_like_it_with_itself": 1, "bond_lengths_ang": {"Ir": "2.72 to 2.77", "species N": [2.18]}, "height_over_the_clean_face's_outermost_heavy_atom_ang": -1.1, "binding_energy_eV": {"r²SCAN": 60.48, "RPBE": 60.48, "PBEsol": 60.49}, "shifts": [{"from": "the substrate's own line", "eV": {"r²SCAN": -0.33, "RPBE": -0.33, "PBEsol": -0.31}, "initial-state_part_in_r²SCAN_eV": -0.43, "final-state_part_in_r²SCAN_eV": 0.1}], "in_r²SCAN": {"bader_charge_without_and_with_the_hole_e": [0.12, -0.04], "correction_for_the_hole's_images_already_included_eV": 0.0}}], "agreement_of_the_functionals": {"shifts_whose_sign_they_agree_on": 4, "shifts_whose_sign_they_disagree_on": 0, "other_shifts_within_0.1_eV_of_zero_in_one_or_more": 1, "their_mean_span": "0.09 eV, or 32% of the shifts' mean size"}, "clean_face's_top_atoms'_binding_energies_in_r²SCAN_eV": ["Ir bonded to O and 9 Ir, 1.2 Å deep: 60.71", "Ir bonded to 9 Ir, 1.3 Å deep: 60.08", "Ir bonded to 12 Ir, 3.4 Å deep: 60.88"], "structure": {"about": "In Å, with z along the outward normal. The atoms with lines are numbered, and the rest of the species and the slab's nearest atoms follow.", "cell_ang": [[10.844, 0.0, 0.0], [-5.422, 9.391, 0.0], [0.0, 0.0, 23.0]], "atoms": ["N1 0.00 0.00 0.00", "C2 0.72 0.44 1.25", "C3 2.09 -0.23 1.31", "C4 -0.15 -0.06 2.41", "Ir5 0.36 0.20 -2.14", "C 0.80 1.96 1.29", "H 1.45 2.34 0.51", "H -0.19 2.40 1.17", "H 1.21 2.27 2.25", "H 2.55 -0.01 2.28", "H 2.00 -1.31 1.22", "H 2.75 0.14 0.53", "H -1.15 0.38 2.37", "H 0.31 0.22 3.36", "H -0.24 -1.15 2.39", "H -0.11 -1.01 0.08", "H -0.94 0.38 0.07", "O 0.36 -2.91 -0.97", "O -2.34 1.76 -0.98", "O 3.10 1.79 -1.01", "Ir -2.38 0.14 -2.23", "Ir 1.78 -2.12 -2.21", "Ir 3.08 0.14 -2.22", "Ir 1.66 2.60 -2.22", "Ir -1.06 -2.13 -2.23", "Ir -0.94 2.60 -2.21", "Ir 1.71 0.98 -4.42", "Ir 0.36 -1.35 -4.43", "Ir -0.98 0.98 -4.44"]}, "run_times": ["the ground state of a slab in VASP, in PBEsol and then RPBE and then r²SCAN (84 atoms): 2,705 s on 16 vCPUs (AMD EPYC).", "a core hole of a slab in VASP, in PBEsol and then RPBE and then r²SCAN, 5 runs (84 atoms): 1,788 to 11,109 s each on 16 vCPUs (AMD EPYC, Intel Xeon)."]}